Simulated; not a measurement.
{"formula": "MnRuSn4", "space_group": "I422", "property": "magnetic moments under pressure", "method": {"name": "r²SCAN, from cells of slightly less and more volume with the shape and atoms relaxed, at 0 K", "program": "dft", "known_error": "In our tests of r²SCAN on three strongly magnetic metals, the net moment's fall with pressure was within 12% of the measured one in two of them, but three times too small in YFe₂, and in 29 crystals whose d ln m/d ln V was 1 or more, another meta-GGA found no magnetic order in half, and typically differed by a factor of two in the rest."}, "notes": ["The values leave out spin–orbit coupling.", "The remaining notes are on the crystal's structure and ground state.", "r²SCAN puts grey tin, the reference for Sn, about 0.1 eV per atom too far below white tin, the metal (against the real difference in Mehl et al., arXiv:2010.07168). So a metal's formation energy can be about 0.1 eV too high for each Sn atom, as our fit to measured intermetallics also finds, with a wide scatter. That changes its energy above the hull only where elemental Sn is a competing phase.", "r²SCAN can give a metal moments that are too large, or that the real one lacks, and can choose the wrong order."], "caution": "The crystal's structure or ground state is in some doubt; see the notes after the results.", "values": {"log_moment_slope_with_log_volume": 1.02, "hydrostatic_bulk_modulus_GPa": 96.3}, "structure": {"cell": {"a": 6.643, "c": 5.449}, "sites": [["Mn", "2a", 0, 0, 0], ["Ru", "2b", 0, 0, 0.5], ["Sn", "8j", 0.1598, 0.6598, 0.25]], "relaxed_in": "r²SCAN", "starting_structure": "a calculated one, made by putting other elements into a structure from the Materials Project or the Crystallography Open Database and relaxing it with the learned potential PET-OMat"}, "ground_state": {"method": "r²SCAN", "program": "dft", "energy_above_hull_meV_per_atom": 40, "magnetic_order": "antiferromagnetic", "kind_of_order_is_decided_in_this_method": false}, "notes_on_the_results": {"notes": ["With 2% less and more volume (steps of 0.02 in ln V), and the shape and atoms relaxed, in the same magnetic order, the pressure changes by +2.03 and −1.82 GPa, which is a bulk modulus of 96.3 GPa. Each 1% of volume changes a by 0.34% and c by 0.32%.", "The integral of the spin density's size, which is 0.78 μB per atom, changes by −2.05% when squeezed and by +2.03% when stretched, so d ln m/d ln V is 1.02.", "The remaining notes are on the crystal's structure and ground state.", "The magnetic order is undecided, since the lowest states are too close to rank with confidence.", "In its magnetic order, a distortion shifts atoms by up to 0.05 Å, which is averaged out in the structure that is given."]}, "run_times": {"this_property": ["r²SCAN relaxation in a fixed cell, 5 runs (24 atoms, 192 k-points, spin-polarised): from 56 s (3 steps) to 2.4 min (5 steps) on 16 vCPUs, summing to 7.3 min."]}}